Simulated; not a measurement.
{"formula": "C12H13NO2", "space_group": "P2_1", "property": "electric field gradients and quadrupole couplings", "method": {"name": "r²SCAN+rVV10", "program": "dft", "known_error": "In our tests on 74 crystals, 83 quadrupole couplings of various elements lay typically 10% from the measured ones, and within 25% four times in five, though small ones can be far off."}, "notes": ["The gradients are for atoms at rest. Vzz is the tensor's principal value of largest size. A coupling is the size of eQVzz/h, for the isotope's tabulated quadrupole moment Q (Stone, IAEA, INDC(NDS)-0833, 2021). A site's number counts its element's sites in the structure's order.", "Our tests had no ²H, and no ¹⁴N in a molecule. Where water or a CH₃, NH₃ or NH₄ group turns, a measured coupling is an average, and can be far smaller.", "The remaining notes are on the crystal's structure and ground state.", "In a crystal of molecules, the gap in r²SCAN+rVV10 was typically 35 to 45% narrower than by G₀W₀ in our tests."], "caution": "Some of these results are doubtful; see the notes after them.", "values": {"sites": {"C1": {"Vzz_1e21_V_per_m2": 2.82, "asymmetry": 0.41}, "C2": {"Vzz_1e21_V_per_m2": 2.9, "asymmetry": 0.09}, "C3": {"Vzz_1e21_V_per_m2": 2.61, "asymmetry": 0.52}, "C4": {"Vzz_1e21_V_per_m2": 4.04, "asymmetry": 0.29}, "C5": {"Vzz_1e21_V_per_m2": 3.21, "asymmetry": 0.04}, "C6": {"Vzz_1e21_V_per_m2": 2.82, "asymmetry": 0.1}, "C7": {"Vzz_1e21_V_per_m2": 2.92, "asymmetry": 0.17}, "C8": {"Vzz_1e21_V_per_m2": 4.08, "asymmetry": 0.51}, "C9": {"Vzz_1e21_V_per_m2": 3.0, "asymmetry": 0.16}, "C10": {"Vzz_1e21_V_per_m2": 3.34, "asymmetry": 0.69}, "C11": {"Vzz_1e21_V_per_m2": 1.11, "asymmetry": 0.35}, "C12": {"Vzz_1e21_V_per_m2": 0.92, "asymmetry": 0.83}, "H1": {"Vzz_1e21_V_per_m2": 2.66, "asymmetry": 0.03, "isotope": "2H", "quadrupole_coupling_size_MHz": 0.184, "highest_NQR_line_MHz": 0.139}, "H2": {"Vzz_1e21_V_per_m2": 2.87, "asymmetry": 0.05, "isotope": "2H", "quadrupole_coupling_size_MHz": 0.198, "highest_NQR_line_MHz": 0.151}, "H3": {"Vzz_1e21_V_per_m2": 2.74, "asymmetry": 0.06, "isotope": "2H", "quadrupole_coupling_size_MHz": 0.189, "highest_NQR_line_MHz": 0.145}, "H4": {"Vzz_1e21_V_per_m2": 2.89, "asymmetry": 0.05, "isotope": "2H", "quadrupole_coupling_size_MHz": 0.2, "highest_NQR_line_MHz": 0.152}, "H5": {"Vzz_1e21_V_per_m2": 2.62, "asymmetry": 0.05, "isotope": "2H", "quadrupole_coupling_size_MHz": 0.181, "highest_NQR_line_MHz": 0.138}, "H6": {"Vzz_1e21_V_per_m2": 2.87, "asymmetry": 0.08, "isotope": "2H", "quadrupole_coupling_size_MHz": 0.199, "highest_NQR_line_MHz": 0.153}, "H7": {"Vzz_1e21_V_per_m2": 2.79, "asymmetry": 0.03, "isotope": "2H", "quadrupole_coupling_size_MHz": 0.192, "highest_NQR_line_MHz": 0.146}, "H8": {"Vzz_1e21_V_per_m2": 2.67, "asymmetry": 0.06, "isotope": "2H", "quadrupole_coupling_size_MHz": 0.184, "highest_NQR_line_MHz": 0.141}, "H9": {"Vzz_1e21_V_per_m2": 2.9, "asymmetry": 0.04, "isotope": "2H", "quadrupole_coupling_size_MHz": 0.2, "highest_NQR_line_MHz": 0.153}, "H10": {"Vzz_1e21_V_per_m2": 2.83, "asymmetry": 0.03, "isotope": "2H", "quadrupole_coupling_size_MHz": 0.195, "highest_NQR_line_MHz": 0.148}, "H11": {"Vzz_1e21_V_per_m2": 2.91, "asymmetry": 0.06, "isotope": "2H", "quadrupole_coupling_size_MHz": 0.201, "highest_NQR_line_MHz": 0.154}, "H12": {"Vzz_1e21_V_per_m2": 2.63, "asymmetry": 0.01, "isotope": "2H", "quadrupole_coupling_size_MHz": 0.182, "highest_NQR_line_MHz": 0.137}, "H13": {"Vzz_1e21_V_per_m2": 2.71, "asymmetry": 0.04, "isotope": "2H", "quadrupole_coupling_size_MHz": 0.187, "highest_NQR_line_MHz": 0.142}, "O1": {"Vzz_1e21_V_per_m2": -14.0, "asymmetry": 0.05, "isotope": "17O", "quadrupole_coupling_size_MHz": 8.64, "highest_NQR_line_MHz": 2.59}, "O2": {"Vzz_1e21_V_per_m2": -18.8, "asymmetry": 0.97, "isotope": "17O", "quadrupole_coupling_size_MHz": 11.6, "highest_NQR_line_MHz": 3.09}, "N": {"Vzz_1e21_V_per_m2": -7.85, "asymmetry": 0.18, "Vzz_axis": "at 66° to its shortest bond (to C)", "isotope": "14N", "quadrupole_coupling_size_MHz": 3.88, "highest_NQR_line_MHz": 3.08}}}, "structure": {"cell": {"a": 7.956, "b": 5.683, "c": 11.047, "beta": 89.99}, "sites": [["C", "2a", 0.0477, 0, 0.3209], ["C", "2a", 0.0569, 0.3105, 0.8724], ["C", "2a", 0.0679, 0.4903, 0.7872], ["C", "2a", 0.1487, 0.2308, 0.3299], ["C", "2a", 0.1645, 0.3063, 0.9717], ["C", "2a", 0.1892, 0.6655, 0.8021], ["C", "2a", 0.2841, 0.4822, 0.9867], ["C", "2a", 0.2871, 0.7735, 0.4112], ["C", "2a", 0.2964, 0.6616, 0.9012], ["C", "2a", 0.3305, 0.9511, 0.2511], ["C", "2a", 0.4292, 0.1582, 0.6861], ["C", "2a", 0.4498, 0.8521, 0.35], ["H", "2a", 0.022, 0.469, 0.5954], ["H", "2a", 0.0365, 0.6734, 0.1381], ["H", "2a", 0.0828, 0.3857, 0.2967], ["H", "2a", 0.1534, 0.1667, 0.038], ["H", "2a", 0.1883, 0.2609, 0.4238], ["H", "2a", 0.2008, 0.804, 0.7351], ["H", "2a", 0.3368, 0.2245, 0.7505], ["H", "2a", 0.3545, 0.8987, 0.1575], ["H", "2a", 0.3647, 0.4803, 0.0658], ["H", "2a", 0.362, 0.0913, 0.6071], ["H", "2a", 0.3893, 0.7996, 0.9119], ["H", "2a", 0.4865, 0.4929, 0.6002], ["H", "2a", 0.4962, 0.0098, 0.7265], ["O", "2a", 0.2469, 0.6927, 0.5083], ["O", "2a", 0.2928, 0.1947, 0.2534], ["N", "2a", 0.1876, 0.8345, 0.3118]], "relaxed_in": "r²SCAN+rVV10", "starting_structure": "a measured one from the Crystallography Open Database"}, "ground_state": {"method": "r²SCAN+rVV10", "program": "dft", "energy_above_hull_meV_per_atom": 213, "magnetic_order": "none"}, "notes_on_the_results": {"notes": ["By Löwdin's projections, N's p orbital along the axis of Vzz holds 1.58 electrons, and the two across it 1.17 each on average. These counts move charge from anions to cations, so they compare only between sites with like neighbours, and to about 0.03 electron. In our tests such counts followed large changes of a gradient, but not always those of about 10%.", "Where the asymmetry is near 1, Vzz's sign and axis say little."]}, "run_times": {"this_property": ["r²SCAN+rVV10 single point with electric field gradients (56 atoms, 90 k-points): 24 s on 16 vCPUs (AMD EPYC).", "r²SCAN+rVV10 single point (56 atoms, 90 k-points): 39 s on 16 vCPUs (AMD EPYC).", "Together these used 17 vCPU-minutes."]}}